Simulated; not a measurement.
{"formula": "CsYTe4", "space_group": "P4/nbm", "property": "electric field gradients and quadrupole couplings", "method": {"name": "r²SCAN+rVV10", "program": "dft", "known_error": "In our tests on 74 crystals, 83 quadrupole couplings of various elements lay typically 10% from the measured ones, and within 25% four times in five, though small ones can be far off."}, "notes": ["The gradients are for atoms at rest. Vzz is the tensor's principal value of largest size. A coupling is the size of eQVzz/h, for the isotope's tabulated quadrupole moment Q (Stone, IAEA, INDC(NDS)-0833, 2021).", "Spin–orbit coupling is left out, which can move the gradients at and beside Te. In our tests it moved some heavy elements' by next to nothing, and Bi's in Bi₂Se₃ by over half."], "caution": "The crystal's structure or ground state is in some doubt; see the notes after the results.", "values": {"sites": {"Cs": {"Vzz_1e21_V_per_m2": -5.87, "asymmetry": 0.0, "Vzz_axis": "along c", "isotope": "133Cs", "quadrupole_coupling_size_MHz": 0.487, "highest_NQR_line_MHz": 0.104}, "Y": {"Vzz_1e21_V_per_m2": 1.97, "asymmetry": 0.0}, "Te": {"Vzz_1e21_V_per_m2": 71.9, "asymmetry": 0.2}}}, "structure": {"origin_choice": 2, "cell": {"a": 6.856, "c": 9.4}, "sites": [["Cs", "2a", 0.25, 0.25, 0], ["Y", "2b", 0.25, 0.25, 0.5], ["Te", "8m", 0.1055, 0.8945, 0.3063]], "relaxed_in": "r²SCAN+rVV10", "starting_structure": "a calculated one, made by putting other elements into a structure from the Materials Project or the Crystallography Open Database and relaxing it with the learned potential PET-OMat"}, "ground_state": {"method": "r²SCAN+rVV10", "program": "dft", "energy_above_hull_meV_per_atom": 0, "magnetic_order": "none"}, "notes_on_the_results": {"notes": ["The remaining notes are on the crystal's structure and ground state.", "In r²SCAN+rVV10, a gap as narrow as this crystal's is often half the real one, or less."]}, "run_times": {"this_property": ["r²SCAN+rVV10 single point with electric field gradients (12 atoms, 96 k-points): 30 s on 4 vCPUs (Intel Xeon)."]}}